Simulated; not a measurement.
{"formula": "AgAlSiSe4", "space_group": "I-4", "property": "point defect", "of": {"defect": "Si on Al's site"}, "method": {"name": "r²SCAN+rVV10 supercell at one k-point, searched from several starting structures in PBEsol, corrected for its size, and set against HSE06's band edges", "program": "VASP 6.6.1, with our DFT code for the band edges and the permittivity, and pydefect 0.10.1 for the correction"}, "notes": ["Charges from +1 to −3 were calculated, in a supercell of 56 atoms whose images lie 11.5 Å apart. There, at one mean-value k-point, away from Γ, VASP relaxed 14 defect structures with PBEsol, and then, with r²SCAN+rVV10, the best at each charge that the defect held. A relaxation stops, often at its first step in the second functional, once it is predicted to gain under 4 meV more in the first or 8 meV in the second, and that gain is counted. One that runs out of steps may have up to 50 meV left. The size correction (after Kumagai and Oba) uses a static permittivity of 8.5 to 8.7 by axis.", "The remaining notes are on the crystal's structure and ground state.", "r²SCAN+rVV10 puts Cu's and Ag's filled d levels too high, so such a compound's gap is typically 0.6 to 1.1 eV too narrow, and can close."], "caution": "Some of these results are doubtful; see the notes after them.", "values": {"host_band_gap_eV": 2.94, "stable_charges": [1, -1], "further_charges_may_be_stable": true, "transition_levels": [{"charges": "+1/-1", "above_valence_band_eV": 2.08, "below_conduction_band_eV": 0.86}], "formation_energy_with_fermi_level_at_valence_band_top_eV": {"+1": -0.64, "0": 1.49, "-1": 3.52, "-2": 6.76, "-3": 9.94}, "formation_energy_with_fermi_level_in_mid_gap_eV": 0.83, "growth_for_these_energies": {"favours_the_defect": "most", "chemical_potentials_from_elements_at_0_K_eV": {"Si": 0.0, "Al": -1.35}, "in_equilibrium_with": ["elemental Ag", "solid SiSe₂ (structure by analogy)"]}, "opposite_growth": {"chemical_potentials_from_elements_at_0_K_eV": {"Si": -1.53, "Al": -2.48}, "in_equilibrium_with": ["elemental Se", "solid AgAlSe₂ from the Materials Project", "solid Al₂Se₃ from the Materials Project"], "adds_to_formation_energy_eV": 0.4}, "capture_of_a_carrier": {"charge_before": -1, "captures": "hole", "zero_phonon_line_eV": 2.03, "relaxation_energy_eV": 0.56, "mean_phonon_energy_meV": 24, "huang_rhys_factor": 23.1, "classical_barrier_to_nonradiative_capture_eV": 0.96, "emission_peak_if_radiative_eV": 1.47, "emission_width_at_300_K_eV": 0.41}}, "structure": {"cell": {"a": 5.766, "c": 10.184}, "sites": [["Ag", "2a", 0, 0, 0], ["Al", "2c", 0, 0.5, 0.25], ["Si", "2b", 0, 0, 0.5], ["Se", "8g", 0.2166, 0.2304, 0.6354]], "relaxed_in": "r²SCAN+rVV10", "starting_structure": "a guess, made by putting other elements into a structure that a learned potential had relaxed, and scaling its cell"}, "ground_state": {"method": "r²SCAN+rVV10", "program": "our DFT code", "energy_above_hull_meV_per_atom": 0, "magnetic_order": "none"}, "notes_on_the_results": {"notes": ["Aligned by the mean electrostatic potential, HSE06's valence-band top lies 0.40 eV below r²SCAN+rVV10's, and its conduction-band bottom 0.19 eV above r²SCAN+rVV10's, whose gap is 2.34 eV with the supercell's settings. Unless it is said below, a deep level stays put while those edges move, so its depth changes by that edge's shift.", "The level (+1/−1) takes more than one electron at once, but there the charge 0 lies 0.05 eV higher, so near that a negative U isn't shown.", "At a charge of +1, it has 4 Se at 2.31 Å, where Al had 4 Se at 2.41 Å. At a charge of −1, it has 4 Se at 2.52 to 2.69 Å, where Al had 4 Se at 2.41 Å, and lies 0.5 Å off the site.", "At a charge of −3 it or the atoms near it can rearrange, but the best such structure that was found misses being stable by 0.55 eV where it comes nearest: it has 4 Se at 2.51 to 2.72 Å, where Al had 4 Se at 2.41 Å, and lies 0.5 Å off the site, and 2 Se atoms have moved 0.5 to 0.7 Å off their sites.", "At a charge of −1 the defect can capture a hole from the valence-band top, which frees 2.03 eV. The atoms then move, by 5.3 amu^½ Å in mass-weighted distance, and give 0.56 eV to phonons, so the emission peaks at 1.47 eV. Of that relaxation, 0.06 eV is the correction for the cell's size, mostly for the ions' polarisation beyond it. The motion and its forces are only those within the cell. By the forces that set off that motion, the phonons' mean energy is 24 meV, and so the Huang–Rhys factor is 23. That makes the band 0.27 eV wide at half its height in the cold, and 0.41 eV at 300 K. The two states' parabolas cross 0.96 eV up, which is the classical barrier to capture without light. Any error in HSE06's gap passes into these energies. This capture is at the level (0/−1), 2.03 eV above the valence-band top and 0.91 eV below the conduction-band bottom. That isn't among the levels above, since the state at a charge of 0 misses being stable by 0.05 eV where it comes nearest. In that state, with one unpaired electron and 75% of the atoms' spin on one Si and two Se, it has 4 Se at 2.40 to 2.49 Å, where Al had 4 Se at 2.41 Å. Stiff modes rule the phonons' mean energy, so the Huang–Rhys factor is a lower bound. In our tests in GaN, this method's emission peaks were 0.15 to 0.9 eV too low.", "With the Fermi level less than 0.64 eV above the valence-band top its energy is below zero, so it would form until it had pushed the Fermi level back.", "Only the nearest neighbours are listed, so longer bonds may be left out. HSE06 often makes so wide a gap too narrow, by a few tenths of an eV or, in the widest, by over 2 eV, so levels may lie further from one edge or both than is given, and one just inside the true gap may be missed. The edges' error also passes into the formation energies of charged states, and of those with a shallow or localised carrier."], "on_the_method": {"known_error": "This sort of defect wasn't checked systematically, but donors' levels deeper than 0.1 eV were 0.4 eV from measured ones on average, and anion vacancies' 0.6 eV; formation energies were 0.5 eV off for Schottky and Frenkel pairs, nearly all in halides, and a like calculation of neutral oxygen vacancies was 0.8 eV off."}}, "run_times": {"this_property": ["Our DFT code, r²SCAN single point, 2 runs (7 atoms): 13 s (245 k-points) and 14 s (4×4×4 k-mesh) on 4 vCPUs (AMD EPYC).", "Our DFT code, r²SCAN single point with band energies, 2 runs (7 atoms, 4×4×4 k-mesh): 12 s (bands at 19 k-points) and 20 s (bands at 63 k-points) on 4 vCPUs (AMD EPYC).", "Our DFT code, HSE06 single point with band energies (7 atoms, 4×4×4 k-mesh, bands at 4 k-points): 25 s on 16 vCPUs (AMD EPYC).", "Our DFT code, r²SCAN single point with band energies (7 atoms, 5×5×5 k-mesh, bands at 4 k-points): 6 s on 4 vCPUs (AMD EPYC).", "Our DFT code, r²SCAN DFPT Γ-point phonons, permittivity and Born charges with their ground state (7 atoms, 5×5×5 k-mesh, further k-points of its own for the field's response): 29 s on 16 vCPUs (Intel Xeon).", "pydefect, finite-size charge corrections, 16 runs: 2 to 3 s each on 4 vCPUs (Intel Xeon), summing to 33 s.", "Its runs, timed or not, include those on the perfect crystal, and any on an element, but not those behind its hull of competing phases."]}}